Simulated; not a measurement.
{"formula": "Y4CoAu3", "space_group": "P4/mmm", "property": "electric field gradients and quadrupole couplings", "method": {"name": "r²SCAN", "program": "dft", "known_error": "These runs use the DFT code's usual PAW data, as the ground state did."}, "notes": ["The gradients are for atoms at rest. Vzz is the tensor's principal value of largest size. A coupling is the size of eQVzz/h, for the isotope's tabulated quadrupole moment Q (Stone, IAEA, INDC(NDS)-0833, 2021). A site's number counts its element's sites in the structure's order.", "Spin–orbit coupling is left out, which can move the gradients at and beside Au. In our tests it moved some heavy elements' by next to nothing, and Bi's in Bi₂Se₃ by over half.", "The gradients are those of the magnetic state, whose order, uneven filling of the orbitals or slight distortion can give a site a gradient or an asymmetry that the structure's symmetry forbids. Where it makes a site's atoms differ, the largest is given. An NQR line leaves out the hyperfine field of that order, which would split it.", "The remaining notes are on the crystal's structure and ground state.", "r²SCAN puts the magnetic metals Cr, Fe and Co too low in energy beside many of their compounds, so one that has been made can seem unstable, most of all where that element is among its competing phases.", "r²SCAN can give a metal moments that are too large, or that the real one lacks, and can choose the wrong order."], "caution": "Some of these results are doubtful; see the notes after them.", "structure": {"cell": {"a": 3.541, "c": 14.195}, "sites": [["Y", "2g", 0, 0, 0.1163], ["Y", "2g", 0, 0, 0.372], ["Co", "1c", 0.5, 0.5, 0], ["Au", "1d", 0.5, 0.5, 0.5], ["Au", "2h", 0.5, 0.5, 0.2434]], "relaxed_in": "r²SCAN", "starting_structure": "a calculated one from the Alexandria database"}, "values": {"sites": {"Y1": {"Vzz_1e21_V_per_m2": 1.42, "asymmetry": 0.0}, "Y2": {"Vzz_1e21_V_per_m2": null}, "Co": {"Vzz_1e21_V_per_m2": 1.53, "asymmetry": 0.0, "isotope": "59Co", "quadrupole_coupling_size_MHz": 15.5, "highest_NQR_line_MHz": 3.33}, "Au1": {"Vzz_1e21_V_per_m2": 1.64, "asymmetry": 0.0, "Vzz_axis": "along c", "isotope": "197Au", "quadrupole_coupling_size_MHz": 21.7, "highest_NQR_line_MHz": 10.9}, "Au2": {"Vzz_1e21_V_per_m2": -9.08, "asymmetry": 0.0, "Vzz_axis": "along c (towards a neighbouring Co)", "isotope": "197Au", "quadrupole_coupling_size_MHz": 120, "highest_NQR_line_MHz": 60.0}}}, "ground_state": {"method": "r²SCAN", "program": "dft", "energy_above_hull_meV_per_atom": 46, "magnetic_order": "ferromagnetic"}, "notes_on_the_results": {"notes": ["In 10²¹ V/m², Vzz comes out as −0.17 (asymmetry 0.00) at Y2. That isn't given as a value, since it changes much with the k-points.", "At Au1, a coarser mesh of k-points changes the gradient by 8%.", "By Löwdin's projections in the DFT code, Au1's d orbitals hold 9.60 electrons, and dxy + dx²−y² − (dxz + dyz)/2 − dz² is 0.00, with z along the axis of Vzz; Au2's d orbitals hold 9.59 electrons, and dxy + dx²−y² − (dxz + dyz)/2 − dz² is +0.01, with z along the axis of Vzz. These counts move charge from anions to cations, so they compare only between sites with like neighbours, and to about 0.03 electron. A positive imbalance makes Vzz more positive, but uneven p orbitals, which aren't counted, often outweigh it.", "The gradient at Au1 and Au2 is less sure than the known error says. Those of linear gold(I) were 11 to 38% too small, and those of square-planar gold(III) up to 1.9 mm/s off, most of all where the measured one is near zero.", "At Y1 and Co, a coarser mesh of k-points may change the gradient by up to a quarter, or by 0.04 × 10²¹ V/m² where it is small."]}, "run_times": {"this_property": ["r²SCAN single point with electric field gradients (8 atoms, 2,048 k-points, spin-polarised): 47 s on 16 vCPUs (Intel Xeon).", "r²SCAN single point with electric field gradients on a coarser k-mesh as a check (8 atoms, 972 k-points, spin-polarised): 4.7 min on 4 vCPUs (Intel Xeon).", "r²SCAN single point (8 atoms, 784 k-points, spin-polarised): 44 s on 16 vCPUs (AMD EPYC).", "Together these used 43 vCPU-minutes."]}}